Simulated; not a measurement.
{"formula": "PbZrO3", "space_group": "Pbam", "property": "a dopant's or impurity's charge states, levels and formation energy", "of": {"defect": "Ag on Zr's site"}, "series": ["Guests on Zr's site in PbZrO3 (Pbam)", "Ag on Zr's site in different crystals"], "results": {"r²SCAN": {"method": {"name": "r²SCAN supercell at one k-point, searched from several starting structures in PBEsol, corrected for its size, and set against HSE06's band edges, with the energies of the states that are stable or nearly so from a larger supercell of 160 atoms", "program": "VASP 6.6.1 for the supercells and the alignment of the band edges, and our DFT code for the host's permittivities, gap in HSE06 and competing phases, with our own scripts for the search, the relaxations and the size correction", "known_error": "As it's run here, against 33 measured levels of 4d and 5d metals on a site (21 in Si or Ge), this method was 0.18 eV off on average, or 14% of the gap (35% at worst), and mostly too high, where guessing mid-gap is 26% off. Any that it didn't find in the gap (5) count as at its edge. That passed our mark. The tests of the method as it's run here weren't blind: the calculation, and our rules for which values count, were refined after results on those cases had been seen, though nothing was fitted to them. Formation energies were checked only for 8 interstitial 3d metals in Si, and were 0.43 eV (16%) from measured ones on average, and mostly too low.", "formation_energies": "They are VASP's, all lowered by 0.11 eV, which is our DFT code's difference from it on single points at a charge of −3, each with its own elements. That is because VASP's PAW files here are lighter."}, "values": {"host_band_gap_in_HSE06_eV": 3.85, "stable_charges": [1, 0, -1, -2, -3], "transition_levels": [{"charges": "+1/0", "above_valence_band_eV": 0.41, "below_conduction_band_eV": 3.44}, {"charges": "0/-1", "above_valence_band_eV": 0.7, "below_conduction_band_eV": 3.16}, {"charges": "-1/-2", "above_valence_band_eV": 1.04, "below_conduction_band_eV": 2.82}, {"charges": "-2/-3", "above_valence_band_eV": 1.31, "below_conduction_band_eV": 2.54}], "formation_energy_with_fermi_level_at_valence_band_top_eV": {"+1": 2.96, "0": 3.38, "-1": 4.08, "-2": 5.11, "-3": 6.43, "-4": 10.36}, "formation_energy_with_fermi_level_in_mid_gap_eV": 0.64, "growth_for_these_energies": {"favours_the_defect": "most", "chemical_potentials_from_elements_at_0_K_eV": {"Ag": 0.0, "Zr": -9.04}, "in_equilibrium_with": ["the phases into which the crystal would decompose, in its place", "elemental Ag", "O₂ gas at 1000 K and 1 bar", "solid ZrO₂ from the Materials Project"]}, "unpaired_electrons": {"+1": 0, "0": 1, "-1": null, "-2": 1, "-3": 0}, "capture_of_a_carrier": {"charge_before": -2, "captures": "electron", "zero_phonon_line_eV": 2.54, "relaxation_energy_eV": 1.15, "mean_phonon_energy_meV": 51, "huang_rhys_factor": null, "classical_barrier_to_nonradiative_capture_eV": 0.42, "emission_peak_if_radiative_eV": 1.39, "emission_width_at_300_K_eV": 0.66}}, "bader_charges": {"method": "Bader's partition of r²SCAN's density in our DFT code, on VASP's structures and spins, in units of e. They are usually much smaller than formal charges.", "by_the_cell's_charge": {"+1": {"guest": 1.53, "atom_that_it_replaces": 2.67, "nearest_neighbours": [{"element": "O", "count": 6, "mean_charge": -1.11, "in_the_perfect_crystal": -1.35}]}, "0": {"guest": 1.39, "atom_that_it_replaces": 2.67, "nearest_neighbours": [{"element": "O", "count": 6, "mean_charge": -1.16, "in_the_perfect_crystal": -1.35}]}, "−1": {"guest": 1.22, "atom_that_it_replaces": 2.67, "nearest_neighbours": [{"element": "O", "count": 6, "mean_charge": -1.21, "in_the_perfect_crystal": -1.35}]}, "−2": {"guest": 1.0, "atom_that_it_replaces": 2.67, "nearest_neighbours": [{"element": "O", "count": 6, "mean_charge": -1.26, "in_the_perfect_crystal": -1.35}]}, "−3": {"guest": 0.62, "atom_that_it_replaces": 2.67, "nearest_neighbours": [{"element": "O", "count": 4, "mean_charge": -1.28, "in_the_perfect_crystal": -1.35}]}}}, "second_code": {"method": "Our DFT code repeated the stable states in r²SCAN as single points on VASP's structures and spins, with its own PAW files and its own energies of the elements. It then searched each for a lower electronic state, with the spin free and the atoms held. The structures, the band edges, any change in a larger supercell and any hydrogen-like estimate are taken from the first calculation, so those aren't checked.", "levels_above_valence_band": {"(+1/0)": {"VASP_eV": 0.41, "dft_eV": 0.43, "difference_as_percent_of_the_gap": 0.4}, "(0/−1)": {"VASP_eV": 0.7, "dft_eV": 0.69, "difference_as_percent_of_the_gap": -0.4}, "(−1/−2)": {"VASP_eV": 1.04, "dft_eV": 1.02, "difference_as_percent_of_the_gap": -0.5}, "(−2/−3)": {"VASP_eV": 1.31, "dft_eV": 1.26, "difference_as_percent_of_the_gap": -1.4}}, "formation_energy_from_the_elements_in_mid_gap": {"VASP_eV": 9.8, "dft_eV": 9.69, "difference_as_percent": -1.2}, "search_by_charge": {"+1": "It found no state more than 0.05 eV lower.", "0": "It found no state more than 0.05 eV lower.", "−1": "It found no state more than 0.05 eV lower.", "−2": "It found no state more than 0.05 eV lower.", "−3": "It found no state more than 0.05 eV lower."}}, "g0w0": {"method": "Our DFT code ran G₀W₀ from r²SCAN, without spin–orbit coupling, on the host's own cell, with a k-mesh of 3×2×2, and on the defect's closed shells, with the supercell's 80 sites and one k-point. A closed shell's quasiparticle gives the level with the atoms held, and our own code corrects that for the cell's size, taking its charge as a point. VASP's energy of the relaxation that follows is added where an electron leaves, and subtracted where one arrives. A level that takes several electrons at once is the mean of its steps. These levels weren't converged in the cell's size or checked against measurements, and a d or f level can depend strongly on the functional from which G₀W₀ starts.", "host's_gap_eV": 4.21, "levels": {"(+1/0)": {"r²SCAN's_level_as_percent_of_HSE06's_gap": 11, "G₀W₀'s_level_above_its_valence_band_eV": 0.43, "as_percent_of_its_gap": 10, "steps": [{"from_charge": 1, "to_charge": 0, "G₀W₀'s_level_with_the_atoms_held_eV": 1.26, "r²SCAN's_relaxation_energy_eV": 0.78, "change_in_a_larger_supercell_eV": -0.06}]}, "(0/−1)": {"r²SCAN's_level_as_percent_of_HSE06's_gap": 18, "G₀W₀'s_level_above_its_valence_band_eV": 0.51, "as_percent_of_its_gap": 12, "steps": [{"from_charge": -1, "to_charge": 0, "G₀W₀'s_level_with_the_atoms_held_eV": -0.03, "r²SCAN's_relaxation_energy_eV": 0.57, "change_in_a_larger_supercell_eV": -0.04}]}, "(−1/−2)": {"r²SCAN's_level_as_percent_of_HSE06's_gap": 27, "G₀W₀'s_level_above_its_valence_band_eV": 1.0, "as_percent_of_its_gap": 24, "steps": [{"from_charge": -1, "to_charge": -2, "G₀W₀'s_level_with_the_atoms_held_eV": 2.16, "r²SCAN's_relaxation_energy_eV": 1.07, "change_in_a_larger_supercell_eV": -0.09}]}, "(−2/−3)": {"r²SCAN's_level_as_percent_of_HSE06's_gap": 34, "G₀W₀'s_level_above_its_valence_band_eV": 1.1, "as_percent_of_its_gap": 26, "steps": [{"from_charge": -3, "to_charge": -2, "G₀W₀'s_level_with_the_atoms_held_eV": 0.26, "r²SCAN's_relaxation_energy_eV": 0.97, "change_in_a_larger_supercell_eV": -0.13}]}}}}, "HSE06": {"method": {"name": "HSE06 supercell at one k-point, with the atoms relaxed from where r²SCAN left them after a search in PBEsol, and corrected for its size, with r²SCAN's changes of energy in a larger supercell of 160 atoms", "program": "Our DFT code, after the semilocal runs in VASP 6.6.1, with our own scripts for the search, the relaxations and the size correction", "known_error": "As it's run here, against 33 measured levels of 4d and 5d metals on a site (21 in Si or Ge), this method was 0.12 eV off on average, or 10% of the gap (32% at worst), and mostly too high, where guessing mid-gap is 26% off. Any that it didn't find in the gap (6) count as at its edge. That passed our mark. The tests of the method as it's run here weren't blind: the calculation, and our rules for which values count, were refined after results on those cases had been seen, though nothing was fitted to them."}, "values": {"host_band_gap_eV": 3.93, "stable_charges": [1, 0, -1, -2, -3], "transition_levels": [{"charges": "+1/0", "above_valence_band_eV": 0.09, "below_conduction_band_eV": 3.84}, {"charges": "0/-1", "above_valence_band_eV": 0.29, "below_conduction_band_eV": 3.63}, {"charges": "-1/-2", "above_valence_band_eV": 0.74, "below_conduction_band_eV": 3.19}, {"charges": "-2/-3", "above_valence_band_eV": 0.99, "below_conduction_band_eV": 2.94}], "capture_of_a_carrier": {"charge_before": -2, "captures": "electron", "zero_phonon_line_eV": 2.94, "relaxation_energy_eV": 1.36, "mean_phonon_energy_meV": 54, "huang_rhys_factor": null, "classical_barrier_to_nonradiative_capture_eV": 0.46, "emission_peak_if_radiative_eV": 1.58, "emission_width_at_300_K_eV": 0.72}}}, "DD-RSH-CAM": {"method": {"name": "DD-RSH-CAM supercell at one k-point, with the atoms relaxed from where r²SCAN left them after a search in PBEsol, and corrected for its size, with r²SCAN's changes of energy in a larger supercell of 160 atoms", "program": "Our DFT code, after the semilocal runs in VASP 6.6.1, with our own scripts for the search, the relaxations and the size correction", "known_error": "As it's run here, against 31 measured levels of 4d and 5d metals on a site (21 in Si or Ge), this method was 0.17 eV off on average, or 13% of the gap (32% at worst), and mostly too high, where guessing mid-gap is 25% off. Any that it didn't find in the gap (6) count as at its edge. That passed our mark. It gave no value for 2 more. The tests of the method as it's run here weren't blind: the calculation, and our rules for which values count, were refined after results on those cases had been seen, though nothing was fitted to them."}, "values": {"stable_charges": null, "transition_levels": null}}}, "formation_energy_from_the_elements_in_mid_gap": {"about": "The guest comes from its element at 0 K, and any atom that it replaces returns to its own, so no compound limits their chemical potentials. The Fermi level is in the middle of HSE06's gap, and each method has its own lowest charge there. The elements have r²SCAN's structures and magnetic orders in each method, but for weak moments and moves worth under 0.05 eV, and any change that r²SCAN found in a larger supercell is added in each. Unless it's noted otherwise, the r²SCAN and rev-vdW-DF2 values are VASP's, shifted by our DFT code's difference from it on single points in r²SCAN. The HSE06 value comes from the same code and supercells as its levels, with no dispersion forces. The rev-vdW-DF2 value comes from single points in VASP on r²SCAN's structures and spins, at each charge within 0.5 eV of the lowest in r²SCAN. HSE06's and rev-vdW-DF2's formation energies haven't been checked against measurements. HSE06's value rests on elemental Zr, and a hybrid is poorly suited to a metal with partly filled d bands.", "r²SCAN": {"program": "VASP, shifted towards our DFT code", "charge": -3, "energy_eV": 9.69}, "HSE06": {"program": "our DFT code", "charge": -3, "energy_eV": 9.56, "by_charge_with_fermi_level_at_valence_band_top_eV": {"+1": 13.33, "0": 13.42, "−1": 13.72, "−2": 14.46, "−3": 15.44}}, "rev-vdW-DF2": {"program": "VASP, shifted towards our DFT code", "charge": -3, "energy_eV": 9.19}, "agreement": {"on_the_sign": "they agree", "spread_eV": 0.5, "spread_as_percent_of_the_mean_size": 5}}, "explaining_quantities": {"about": "These are for the first supercell, and the charges that came out stable, except those whose energy is only an estimate. Each functional relaxes from the last one's structure, and stops once it's predicted to gain under 8 meV more (16 in r²SCAN, after its first step), so distances may be a few hundredths of an Å off its own minimum, or still the last one's. One k-point can split bonds that should be equal, by as much as 6% for a soft centre in a narrow gap, and so a splitting of that size doesn't show a real distortion. A guest's move off its site may be false too. Orbitals are Kohn–Sham ones at the supercell's one k-point, which misses the band edges, and count from that functional's own valence-band top with no correction for the cell's charge, so they aren't transition levels. The nearest atoms needn't all be bonded.", "host_band_edges_on_r²SCAN's_structure_with_the_mean_potentials_aligned": {"r²SCAN": {"valence_band_top_eV": 0.0, "conduction_band_bottom_eV": 3.27}, "HSE06": {"valence_band_top_eV": -0.44, "conduction_band_bottom_eV": 3.41}}, "host_static_permittivity_in_r²SCAN_principal_values": [45.6, 101.4, 156.6], "r²SCAN": {"moments_and_shares": "within VASP's atomic spheres", "nearest_atoms_of_the_replaced_atom_Å": {"O": [2.05, 2.06, 2.1, 2.11, 2.16, 2.21]}, "by_charge": {"+1": {"nearest_atoms_Å": {"O": [2.04, 2.04, 2.05, 2.05, 2.06, 2.07]}, "guest_off_its_site_Å": 0.09, "largest_move_of_a_host_atom_Å": 0.16, "the_cell's_moment_μB": 0, "highest_filled_orbital": {"eV": -0.21, "percent_on_the_guest": 1}, "lowest_empty_orbital": {"eV": 0.35, "percent_on_the_guest": 34}}, "0": {"nearest_atoms_Å": {"O": [2.04, 2.05, 2.05, 2.07, 2.21, 2.25]}, "guest_off_its_site_Å": 0.06, "largest_move_of_a_host_atom_Å": 0.29, "the_cell's_moment_μB": 1, "moment_on_the_guest_μB": 0.32, "highest_filled_orbital": {"eV": -0.15, "percent_on_the_guest": 15}, "lowest_empty_orbital": {"eV": 0.6, "percent_on_the_guest": 36}}, "-1": {"is_settled": false, "nearest_atoms_Å": {"O": [2.04, 2.05, 2.05, 2.06, 2.44, 2.44]}, "guest_off_its_site_Å": 0.06, "largest_move_of_a_host_atom_Å": 0.51, "the_cell's_moment_μB": 0, "highest_filled_orbital": {"eV": 0.03, "percent_on_the_guest": 30}, "lowest_empty_orbital": {"eV": 1.05, "percent_on_the_guest": 43}}, "-2": {"nearest_atoms_Å": {"O": [2.15, 2.19, 2.21, 2.25, 2.36, 2.47]}, "guest_off_its_site_Å": 0.08, "largest_move_of_a_host_atom_Å": 0.54, "the_cell's_moment_μB": 1, "moment_on_the_guest_μB": 0.46, "highest_filled_orbital": {"eV": 0.38, "percent_on_the_guest": 45}, "lowest_empty_orbital": {"eV": 1.21, "percent_on_the_guest": 52}}, "-3": {"nearest_atoms_Å": {"O": [2.2, 2.22, 2.25, 2.67, 2.68, 2.83]}, "guest_off_its_site_Å": 0.64, "largest_move_of_a_host_atom_Å": 0.64, "the_cell's_moment_μB": 0, "highest_filled_orbital": {"eV": 0.43, "percent_on_the_guest": 51}, "lowest_empty_orbital": {"eV": 3.76, "percent_on_the_guest": 8}}}}, "HSE06": {"moments_and_shares": "Hirshfeld's and Voronoi's, in our DFT code", "nearest_atoms_of_the_replaced_atom_Å": {"O": [2.03, 2.05, 2.09, 2.11, 2.16, 2.22]}, "by_charge": {"+1": {"nearest_atoms_Å": {"O": [2.0, 2.01, 2.01, 2.01, 2.03, 2.03]}, "guest_off_its_site_Å": 0.1, "largest_move_of_a_host_atom_Å": 0.19, "the_cell's_moment_μB": 0, "highest_filled_orbital": {"eV": -0.32, "percent_on_the_guest": 0}, "lowest_empty_orbital": {"eV": 1.12, "percent_on_the_guest": 31}}, "0": {"nearest_atoms_Å": {"O": [2.01, 2.02, 2.03, 2.04, 2.2, 2.26]}, "guest_off_its_site_Å": 0.07, "largest_move_of_a_host_atom_Å": 0.33, "the_cell's_moment_μB": 1, "moment_on_the_guest_μB": 0.32, "highest_filled_orbital": {"eV": -0.29, "percent_on_the_guest": 1}, "lowest_empty_orbital": {"eV": 1.2, "percent_on_the_guest": 32}}, "-1": {"nearest_atoms_Å": {"O": [2.01, 2.02, 2.03, 2.03, 2.46, 2.46]}, "guest_off_its_site_Å": 0.07, "largest_move_of_a_host_atom_Å": 0.52, "the_cell's_moment_μB": 0, "highest_filled_orbital": {"eV": -0.22, "percent_on_the_guest": 2}, "lowest_empty_orbital": {"eV": 1.95, "percent_on_the_guest": 39}}, "-2": {"nearest_atoms_Å": {"O": [2.14, 2.18, 2.21, 2.24, 2.36, 2.49]}, "guest_off_its_site_Å": 0.07, "largest_move_of_a_host_atom_Å": 0.54, "the_cell's_moment_μB": 1, "moment_on_the_guest_μB": 0.51, "highest_filled_orbital": {"eV": -0.09, "percent_on_the_guest": 22}, "lowest_empty_orbital": {"eV": 2.05, "percent_on_the_guest": 50}}, "-3": {"nearest_atoms_Å": {"O": [2.2, 2.22, 2.24, 2.68, 2.71, 2.84]}, "guest_off_its_site_Å": 0.64, "largest_move_of_a_host_atom_Å": 0.64, "the_cell's_moment_μB": 0, "highest_filled_orbital": {"eV": 0.07, "percent_on_the_guest": 28}, "lowest_empty_orbital": {"eV": 4.44, "percent_on_the_guest": 6}}}}, "DD-RSH-CAM": {"moments_and_shares": "Hirshfeld's and Voronoi's, in our DFT code", "nearest_atoms_of_the_replaced_atom_Å": {"O": [2.01, 2.05, 2.09, 2.1, 2.13, 2.25]}, "by_charge": {"+1": {"is_settled": false, "nearest_atoms_Å": {"O": [1.97, 1.99, 2.0, 2.0, 2.01]}, "guest_off_its_site_Å": 0.15, "largest_move_of_a_host_atom_Å": 0.46, "the_cell's_moment_μB": 0, "highest_filled_orbital": {"eV": -0.51, "percent_on_the_guest": 0}, "lowest_empty_orbital": {"eV": 1.84, "percent_on_the_guest": 32}}, "0": {"is_settled": false, "nearest_atoms_Å": {"O": [2.0, 2.0, 2.01, 2.02, 2.45, 2.46]}, "guest_off_its_site_Å": 0.08, "largest_move_of_a_host_atom_Å": 0.66, "the_cell's_moment_μB": 1, "moment_on_the_guest_μB": 0.04, "highest_filled_orbital": {"eV": -0.38, "percent_on_the_guest": 1}, "lowest_empty_orbital": {"eV": 2.59, "percent_on_the_guest": 40}}, "-1": {"is_settled": false, "nearest_atoms_Å": {"O": [1.99, 1.99, 2.0, 2.02, 2.4, 2.45]}, "guest_off_its_site_Å": 0.09, "largest_move_of_a_host_atom_Å": 0.6, "the_cell's_moment_μB": 0, "highest_filled_orbital": {"eV": -0.4, "percent_on_the_guest": 1}, "lowest_empty_orbital": {"eV": 2.63, "percent_on_the_guest": 41}}, "-2": {"is_settled": false, "nearest_atoms_Å": {"O": [2.13, 2.15, 2.2, 2.24, 2.36, 2.5]}, "guest_off_its_site_Å": 0.08, "largest_move_of_a_host_atom_Å": 0.55, "the_cell's_moment_μB": 1, "moment_on_the_guest_μB": 0.56, "highest_filled_orbital": {"eV": -0.28, "percent_on_the_guest": 2}, "lowest_empty_orbital": {"eV": 2.92, "percent_on_the_guest": 54}}, "-3": {"is_settled": false, "nearest_atoms_Å": {"O": [2.22, 2.23, 2.26, 2.66, 2.71, 2.82]}, "guest_off_its_site_Å": 0.6, "largest_move_of_a_host_atom_Å": 0.64, "the_cell's_moment_μB": 0, "highest_filled_orbital": {"eV": -0.16, "percent_on_the_guest": 6}, "lowest_empty_orbital": {"eV": 4.97, "percent_on_the_guest": 5}}, "-4": {"is_settled": false, "nearest_atoms_Å": {"O": [2.28, 2.29, 2.29, 2.71, 2.75, 2.91]}, "guest_off_its_site_Å": 0.72, "largest_move_of_a_host_atom_Å": 0.75, "the_cell's_moment_μB": 1, "moment_on_the_guest_μB": 0.14, "highest_filled_orbital": {"eV": 2.93, "percent_on_the_guest": 16}, "lowest_empty_orbital": {"eV": 4.44, "percent_on_the_guest": 13}}}}}, "structure": {"host": {"relaxed_in": "r²SCAN", "relaxed_by": "our DFT code", "cell": {"a": 5.916, "b": 11.826, "c": 8.22}, "sites": [["Pb", "4g", 0.2027, 0.1301, 0], ["Pb", "4h", 0.1936, 0.1242, 0.5], ["Zr", "8i", 0.2397, 0.3762, 0.2504], ["O", "4e", 0, 0, 0.2963], ["O", "4f", 0, 0.5, 0.2687], ["O", "4g", 0.1987, 0.9032, 0], ["O", "4h", 0.2235, 0.8446, 0.5], ["O", "8i", 0.0328, 0.2382, 0.2205]], "starting_structure": "a measured one from the Crystallography Open Database"}, "defect_in_r²SCAN": {"supercell_vectors_Å": [[-5.916, 0.0, 8.22], [5.916, 0.0, 8.22], [0.0, 11.826, 0.0]], "the_16_nearest_atoms_from_the_guest_by_charge_Å": {"+1": [["O", 0.03, -0.4, 2.0], ["O", 1.35, 1.47, 0.41], ["O", -1.24, -1.61, -0.26], ["O", 0.24, 0.37, -2.0], ["O", -1.56, 1.34, 0.16], ["O", 1.61, -1.28, -0.19], ["Pb", 2.61, 0.0, 2.02], ["Pb", 2.66, -0.04, -2.08], ["Pb", -0.35, -2.92, 1.94], ["Pb", -0.26, -2.87, -2.05], ["Pb", 0.24, 2.9, 2.08], ["Pb", 0.22, 2.97, -2.04], ["Pb", -3.21, 0.0, 1.92], ["Pb", -3.19, -0.06, -2.03], ["Zr", -0.08, 0.01, 4.13], ["Zr", -2.93, 2.93, -0.01]], "0": [["O", 1.33, 1.5, 0.36], ["O", -1.19, -1.65, -0.22], ["O", 0.06, -0.38, 2.02], ["O", 0.27, 0.34, -2.02], ["O", -1.7, 1.4, 0.24], ["O", 1.82, -1.31, -0.19], ["Pb", 2.62, -0.04, 1.91], ["Pb", 2.67, -0.05, -2.07], ["Pb", -0.31, -2.9, 1.9], ["Pb", -0.24, -2.84, -2.06], ["Pb", 0.23, 2.93, -2.01], ["Pb", 0.25, 2.88, 2.08], ["Pb", -3.11, 0.08, 1.83], ["Pb", -3.18, -0.04, -2.07], ["Zr", -0.05, 0.01, 4.11], ["Zr", -0.05, -0.02, -4.16]], "-1, not settled": [["O", -1.17, -1.66, -0.19], ["O", 0.29, 0.3, -2.01], ["O", 1.32, 1.53, 0.35], ["O", 0.03, -0.32, 2.03], ["O", -1.67, 1.68, 0.59], ["O", 2.08, -1.27, -0.17], ["Pb", 2.69, -0.05, 1.79], ["Pb", 2.69, -0.04, -2.05], ["Pb", 0.07, 2.76, 1.98], ["Pb", -0.31, -2.89, 1.9], ["Pb", -0.23, -2.82, -2.05], ["Pb", 0.24, 2.92, -1.98], ["Pb", -3.03, 0.18, 1.88], ["Pb", -3.19, -0.02, -2.13], ["Zr", -0.04, 0.02, 4.1], ["Zr", -0.04, 0.0, -4.14]], "-2": [["O", -1.13, -1.82, -0.12], ["O", 0.47, 0.39, -2.1], ["O", 1.48, 1.58, 0.43], ["O", 0.28, -0.44, 2.19], ["O", -1.55, 1.65, 0.68], ["O", 2.08, -1.32, -0.14], ["Pb", 2.64, -0.08, 1.85], ["Pb", 2.75, -0.08, -2.0], ["Pb", 0.18, 2.73, 2.04], ["Pb", -0.21, -2.86, 1.9], ["Pb", 0.35, 2.86, -1.92], ["Pb", -0.16, -2.89, -1.98], ["Pb", -3.0, 0.13, 1.97], ["Pb", -3.12, -0.09, -2.04], ["Zr", 0.05, -0.03, -4.1], ["Zr", -2.88, 3.01, 0.08]], "-3": [["O", -1.04, 1.62, 1.07], ["O", -0.62, -2.13, 0.21], ["O", 1.07, 0.41, -1.94], ["O", 2.04, 1.56, 0.71], ["O", 0.77, -0.54, 2.51], ["O", 2.43, -1.45, 0.11], ["Pb", -2.65, -0.18, -1.76], ["Pb", 0.85, 2.77, -1.6], ["Pb", -2.5, 0.05, 2.29], ["Pb", 0.36, -3.01, -1.7], ["Pb", 0.71, 2.66, 2.28], ["Pb", 0.33, -2.86, 2.16], ["Pb", 2.99, -0.16, 2.03], ["Pb", 3.22, -0.18, -1.68], ["Zr", -2.39, 2.92, 0.37], ["Zr", 0.54, -0.12, -3.85]]}}}, "notes": {"on all the methods": ["The perfect crystal gains by a distortion that a defect or a carrier set off in another calculation, so it is probably unstable at 0 K. These numbers count from the undistorted form, and a state whose cell has taken up that distortion comes out too low.", "Charges from +1 to −4 were calculated, in a supercell of 80 atoms whose images lie 10.1 Å apart. There, at one mean-value k-point, away from Γ, VASP relaxed 153 defect structures with PBEsol, and then, with r²SCAN, the best at each charge that the defect held. A relaxation stops, often at its first step in the second functional, once it is predicted to gain under 4 meV more in the first or 8 meV in the second (16 after its first step), and that gain is counted. One that runs out of steps may have up to 50 meV left. The size correction (after Kumagai and Oba) uses a static permittivity of 46 to 157 by axis. Of the structures in PBEsol, 56 began from random distortions, at charges of +1, 0, −1, −2, −3 and −4. Where PBEsol left other forms near the best there, the lowest few were relaxed in r²SCAN too. Next, eight in PBEsol began from the best structure of a nearby charge. Last, at +1 and 0, 32 in PBEsol began with two of the host's O atoms joined. That stage found no clearly lower state that is counted. Since the first supercell's size can decide between close structures, one more of them, at a charge of −3, was relaxed in r²SCAN in a larger one too. No clearly lower state came of that.", "Every value leaves out spin–orbit coupling, which in r²SCAN narrows the host's gap by 0.29 eV (9%).", "The host was relaxed with its symmetry kept. On a coarser k-mesh that both codes took, VASP's gap with the supercell's PAW files differs from our DFT code's in HSE06 by +0.016 eV (+0.4%), and in DD-RSH-CAM by +0.048 eV (+1.1%). The conduction-band bottom is set by our DFT code's gap, so depths below it from VASP's cells would change by as much against VASP's own.", "DD-RSH-CAM's share of exact exchange comes from the electronic permittivity in r²SCAN, and wasn't made self-consistent. Fitted to the screening in the random-phase approximation on r²SCAN's bands, its inverse range is 1.36 Å⁻¹.", "The search can still miss a lower structure. In 91 settled defects of a random sample, twelve further random starting structures at each charge that they held lowered the least energy at some Fermi level by over 0.1 eV in 11, in r²SCAN's first supercell. The median of those falls was 0.4 eV (17% of the gap), and the largest 1.9 eV. Counting unstable charges too, 27 of 424 states fell by over 0.1 eV. This record's values include no such further random structures.", "To scale any error here, 0.1 eV is 2.6% of this crystal's gap in HSE06. The tests and other runs of ours that the methods' notes cite mostly used earlier builds of the programs."], "on r²SCAN": ["Aligned by the mean electrostatic potential, HSE06's valence-band top lies 0.45 eV below r²SCAN's, and its conduction-band bottom 0.14 eV above r²SCAN's, whose gap is 3.27 eV with the supercell's settings. Unless it is said below, a deep level stays put while those edges move, so its depth changes by that edge's shift.", "With r²SCAN, VASP also relaxed the states that are stable or nearly so in a larger supercell, of 160 atoms whose images lie 14.4 Å apart, and corrected them likewise. That changed their energies by +0.15 eV at +1, +0.10 eV at 0, +0.06 eV at −1, −0.03 eV at −2, −0.16 eV at −3 and −0.19 eV at −4. The results include those changes, while the structures and the relaxation that follows a capture are the first cell's. Any other charge takes the change of the nearest one that was repeated. Counting from the valence-band top, the first cell alone gave (+1/0) at 0.47 eV; (0/−1) at 0.74 eV; (−1/−2) at 1.13 eV; (−2/−3) at 1.45 eV. A still larger cell might move (−2/−3) and the formation energy by up to as much again, either way.", "At a charge of −3, it has 4 O at 2.20 to 2.67 Å, where Zr had 6 O at 2.04 to 2.21 Å (of which 2 O are now 2.68 to 2.83 Å away), and lies 0.6 Å off the site. At a charge of −2, with one unpaired electron and 46% of the atoms' spin on one Ag, it has 6 O at 2.15 to 2.47 Å, where Zr had 6 O at 2.04 to 2.21 Å. At a charge of −1, it has 6 O at 2.04 to 2.44 Å, where Zr had 6 O at 2.04 to 2.21 Å. At a charge of 0, with one unpaired electron and 74% of the atoms' spin on one Ag and two O, it has 6 O at 2.04 to 2.25 Å, where Zr had 6 O at 2.04 to 2.21 Å. At a charge of +1, it has 6 O at 2.04 to 2.07 Å, where Zr had 6 O at 2.04 to 2.21 Å.", "These energies put the crystal 34 meV per atom above its competing phases of other formulas, so it is taken as level with them, which narrows the chemical potentials' range or fixes them.", "At a charge of −2 the defect can capture an electron from the conduction-band bottom, which frees 2.54 eV. The atoms then move, by 7.1 amu^½ Å in mass-weighted distance, and give 1.15 eV to phonons, so the emission peaks at 1.39 eV. Of that relaxation, 0.24 eV is the correction for the cell's size, mostly for the ions' polarisation beyond it. The motion and its forces are only those within the cell. By the forces that set off that motion, the phonons' mean energy is 51 meV. That makes the band 0.57 eV wide at half its height in the cold, and 0.66 eV at 300 K. The two states' parabolas cross 0.42 eV up, which is the classical barrier to capture without light. Any error in HSE06's gap passes into these energies. Stiff modes rule the phonons' mean energy, and far softer ones the atoms' motion, so that Huang–Rhys factor can't be trusted. This isn't the light of a transition within Ag's own d or f shells, which wasn't calculated. In our tests of an earlier version of this method in GaN, emission peaks were 0.15 to 0.9 eV too low, or 4 to 26% of its gap.", "Where Ag has a partly filled d or f shell, its levels are less sure, since r²SCAN misplaces such a shell. The spin isn't settled, since in the first supercell, with two unpaired electrons the charge of −1 lies only about 0.01 eV higher than with none.", "O₂ is taken as no richer than at 1000 K and 1 bar, and all else is at 0 K. With the Fermi level less than 1.71 eV below the conduction-band bottom its energy is below zero, so it would form until it had pushed the Fermi level back.", "The level (+1/0) lies inside r²SCAN's own valence band, and would leave the gap if it moved with that edge to HSE06's. By this method, the last hole at a charge of +1 is bound hardly more deeply, if at all, than one that traps itself in the perfect crystal, which gains perhaps 0.29 eV with its self-interaction avoided. So it may belong or pass to the host, and that charge may not be stable. In such a compound of Pb, HSE06's gap may be too wide as well as too narrow, and the levels' depths err with it. The edges' error also passes into the formation energies of charged states, and of those with a shallow or localised carrier.", "The chemical potentials rest on energies at 0 K in r²SCAN, by our DFT code, of the elements, the host and any competing phases, each relaxed within its symmetry and searched for lower magnetic states in small cells. Those phases were picked from lists of known and predicted crystals by earlier calculations and learned potentials' estimates, so one may have been missed. Unmeasured cells that seem to be only the host with a little of the guest weren't counted.", "Only the nearest neighbours are listed, so longer bonds may be left out."], "on HSE06": ["Our DFT code then relaxed the perfect cell and seven of the defect's structures in HSE06, on the same lattice. The perfect cell's atoms moved by up to 0.05 Å, which gained 0.08 eV, and the defect's structures were given the same moves beforehand. The valence-band top and the gap of 3.92 eV are HSE06's by our DFT code for the crystal's own cell, whose atoms were relaxed likewise, but on a k-mesh and with its symmetry kept. That widened the gap by 0.07 eV.", "At each structure's end our DFT code searched for a lower electronic state, with the net spin free. The atoms were held in that search, so it can miss a state that is lower only once they have moved. For the states that count it found none more than 0.03 eV lower.", "With r²SCAN, VASP also relaxed the states that are stable or nearly so in a larger supercell, of 160 atoms whose images lie 14.4 Å apart, and corrected them likewise. That changed their energies by +0.15 eV at +1, +0.10 eV at 0, +0.06 eV at −1, −0.03 eV at −2, −0.16 eV at −3 and −0.19 eV at −4. HSE06 wasn't run in that cell, and its energies at those charges are given the same changes. A still larger cell might move a level by up to as much again, either way. Any other charge takes the change of the nearest one that was repeated.", "As the Fermi level rises through the gap, the defect's charge goes from +1 to 0, then −1, then −2, then −3. (+1/0) lies 0.09 eV above the valence-band top and 3.84 eV below the conduction-band bottom. (0/−1) lies 0.29 eV above the valence-band top and 3.63 eV below the conduction-band bottom. (−1/−2) lies 0.74 eV above the valence-band top and 3.19 eV below the conduction-band bottom. (−2/−3) lies 0.99 eV above the valence-band top and 2.94 eV below the conduction-band bottom.", "Counting from the valence-band top, the study from r²SCAN's energies, in HSE06's gap of 3.85 eV on r²SCAN's structure, has (+1/0) at 0.41 eV; (0/−1) at 0.70 eV; (−1/−2) at 1.04 eV; (−2/−3) at 1.31 eV.", "At a charge of −3, it has 4 O at 2.20 to 2.68 Å, where Zr had 6 O at 2.03 to 2.23 Å (of which 2 O are now 2.71 to 2.84 Å away), and lies 0.6 Å off the site. At a charge of −2, with one unpaired electron and 49% of the atoms' spin on one Ag, it has 6 O at 2.14 to 2.49 Å, where Zr had 6 O at 2.03 to 2.23 Å. At a charge of −1, it has 5 O at 2.01 to 2.46 Å, where Zr had 6 O at 2.03 to 2.23 Å (of which 1 O is now 2.46 Å away). At a charge of 0, with one unpaired electron and 75% of the atoms' spin on one Ag and two O, it has 6 O at 2.01 to 2.26 Å, where Zr had 6 O at 2.03 to 2.23 Å. At a charge of +1, it has 6 O at 2.00 to 2.03 Å, where Zr had 6 O at 2.03 to 2.23 Å.", "The defect's own relaxation in HSE06 gained 0.07 eV at +1, 0.05 eV at 0, 0.06 eV at −1, 0.04 eV at −2, 0.05 eV at −3 and 0.07 eV at −4.", "At a charge of −2 the defect can capture an electron from the conduction-band bottom, which frees 2.94 eV. The atoms then move, by 7.2 amu^½ Å in mass-weighted distance, and give 1.36 eV to phonons, so the emission peaks at 1.58 eV. Of that relaxation, 0.26 eV is the correction for the cell's size, mostly for the ions' polarisation beyond it. The motion and its forces are only those within the cell. By the forces that set off that motion, the phonons' mean energy is 54 meV. That makes the band 0.64 eV wide at half its height in the cold, and 0.72 eV at 300 K. The two states' parabolas cross 0.46 eV up, which is the classical barrier to capture without light. Any error in HSE06's gap passes into these energies. Stiff modes rule the phonons' mean energy, and far softer ones the atoms' motion, so that Huang–Rhys factor can't be trusted. This isn't the light of a transition within Ag's own d or f shells, which wasn't calculated. This hybrid's light, as it's calculated here, wasn't checked against measurement.", "Where Ag has a partly filled d or f shell, its levels are less sure, since its starting structures and spins come from semilocal functionals, and a hybrid too can misplace such a shell.", "The charge 0 is stable by only 0.10 eV, which is within this method's error, so it may not be stable at all. The level (+1/0) lies so near the valence-band top that the charge +1 may not be stable. In the study in r²SCAN, the last hole at a charge of +1 is bound hardly more deeply, if at all, than one that traps itself in the perfect crystal, which gains perhaps 0.29 eV with its self-interaction avoided. So it may belong or pass to the host, and that charge may not be stable. In such a compound of Pb, HSE06's gap may be too wide as well as too narrow, and the levels' depths err with it.", "Only the nearest neighbours are listed, so longer bonds may be left out."], "on DD-RSH-CAM": ["Our DFT code then relaxed the perfect cell and seven of the defect's structures in DD-RSH-CAM, on the same lattice. The perfect cell's atoms moved by up to 0.17 Å, which gained 0.35 eV, and the defect's structures were given the same moves beforehand. The valence-band top and the gap of 4.42 eV are DD-RSH-CAM's by our DFT code for the crystal's own cell, whose atoms were relaxed likewise, but on a k-mesh and with its symmetry kept. That widened the gap by 0.08 eV. DD-RSH-CAM's share of exact exchange falls from 100% at short range to 18% at long range, which is the inverse of the crystal's electronic permittivity, and is half way between at 0.4 Å. Where a band edge is made of d levels whose shell isn't full, DD-RSH-CAM's gap can be far too wide: by 1 to 3 eV in the monoxides from MnO to NiO (Liu et al., 2020, J. Phys.: Condens. Matter 32, 015502). In our tests it is 0.7 eV too wide in TiO₂, whose shell is empty, and in LiCoO₂, whose cobalt has no moment, it is 6.5 eV where HSE06 gives 4.2.", "At each structure's end our DFT code searched for a lower electronic state, with the net spin free. The atoms were held in that search, so it can miss a state that is lower only once they have moved. For the states that count it found none more than 0.03 eV lower.", "With r²SCAN, VASP also relaxed the states that are stable or nearly so in a larger supercell, of 160 atoms whose images lie 14.4 Å apart, and corrected them likewise. That changed their energies by +0.15 eV at +1, +0.10 eV at 0, +0.06 eV at −1, −0.03 eV at −2, −0.16 eV at −3 and −0.19 eV at −4. DD-RSH-CAM wasn't run in that cell, and its energies at those charges are given the same changes. A still larger cell might move a level by up to as much again, either way. Any other charge takes the change of the nearest one that was repeated.", "Its levels in DD-RSH-CAM aren't settled, since the perfect crystal itself gains 0.32 eV in that hybrid, on r²SCAN's lattice, by the distortion that the defect sets off.", "Counting from the valence-band top, the study from r²SCAN's energies, in HSE06's gap of 3.9 eV, has (+1/0) at 0.41 eV; (0/−1) at 0.70 eV; (−1/−2) at 1.04 eV; (−2/−3) at 1.31 eV. That puts (+1/0) 3.44 eV, (0/−1) 3.15 eV, (−1/−2) 2.82 eV and (−2/−3) 2.54 eV below HSE06's conduction-band bottom.", "These further numbers aren't settled. By DD-RSH-CAM's own states, at +1, 0, −1, −2, −3 and −4, (+1/0) lies 0.08 eV above the valence-band top, (0/−1) lies 0.39 eV above the valence-band top, (−1/−2) lies 0.95 eV above the valence-band top, (−2/−3) lies 1.10 eV above the valence-band top and (−3/−4) lies 0.18 eV below the conduction-band bottom."]}, "run_times": ["HSE06 single point, with a search for lower states, in our DFT code (80 atoms): 17 s on one H100.", "HSE06 relaxation, with a search for lower states, in our DFT code (80 atoms): 17 s on one H200.", "HSE06 band edges of the host in our DFT code (40 atoms): 43 s on 16 vCPUs (AMD EPYC).", "HSE06 relaxation of the host's own cell in our DFT code (40 atoms): 519 s on 8 vCPUs (Intel Xeon).", "HSE06 band edges of the host in our DFT code (40 atoms): 272 s on 8 vCPUs (Intel Xeon).", "HSE06 relaxation, with a search for lower states, in our DFT code, 7 runs (80 atoms): 734 to 3,647 s each on 8 vCPUs (AMD EPYC, Intel Xeon).", "DD-RSH-CAM single point, with a search for lower states, in our DFT code (80 atoms): 790 s on 8 vCPUs (AMD EPYC).", "DD-RSH-CAM relaxation, with a search for lower states, in our DFT code, 9 runs (80 atoms): 965 to 16,438 s each on 8 vCPUs (AMD EPYC, Intel Xeon).", "DD-RSH-CAM band edges of the host in our DFT code (40 atoms): 105 s on 16 vCPUs (AMD EPYC).", "DD-RSH-CAM relaxation of the host's own cell in our DFT code (40 atoms): 431 s on 8 vCPUs (AMD EPYC).", "DD-RSH-CAM band edges of the host in our DFT code (40 atoms): 444 s on 8 vCPUs (Intel Xeon).", "HSE06 single point, with a search for lower states, in our DFT code (80 atoms): 200 s on 8 vCPUs (AMD EPYC).", "HSE06 single point of a reference in our DFT code, 2 runs (1 to 2 atoms): 16 to 41 s each on 8 vCPUs (AMD EPYC).", "r²SCAN single point, with a search for lower states, in our DFT code, 6 runs (80 atoms): 80 to 488 s each on 8 vCPUs (AMD EPYC, Intel Xeon).", "r²SCAN single point of a reference in our DFT code, 2 runs (1 to 2 atoms): 4 to 8 s each on 8 vCPUs (AMD EPYC).", "G₀W₀ of the host in our DFT code (40 atoms): 79 s on 16 vCPUs (AMD EPYC).", "G₀W₀ of a doped supercell in our DFT code, 3 runs (80 atoms): 146 to 209 s each on 16 vCPUs (Intel Xeon)."]}